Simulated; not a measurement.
{"formula": "Mg4AuZn", "space_group": "I422", "property": "optical response and colour of a metal", "method": {"name": "r²SCAN", "program": "dft", "known_error": "In our tests on 21 metals, its reflectance near 633 nm missed the measured one by 4 percentage points in the median, but by 19 to 28 in copper, TiN and AuAl₂, and in an earlier test by 38 in VN."}, "notes": ["The spectrum is that of independent particles, without local fields or spin–orbit coupling. The free electrons' damping isn't calculated, but taken as 0.1 eV. The transitions between bands are smeared by 0.1 eV, and their lifetimes, which would smooth peaks and dips, are left out.", "A reflectance is a flat surface's at normal incidence, and the colour is that of its mirror reflection in daylight. They and ε are means over polarisations. The film is free-standing and has that mean ε, and the sunlight is AM1.5G. The sphere is far smaller than the wavelength, and a value for a range is a mean over photon energy.", "The lowest plasmon is taken as the first energy at which ε₁ rises through zero with an ε₂ under 2, or under 5 if that zero is sharp. The strongest peak of energy loss can lie far higher. Over 8 eV ε₁ often grazes zero, so the plasmon can be many eV wide, and another zero could have counted. Its energy hasn't been tested against measurement."], "values": {"unscreened_plasma_energy_of_free_electrons_eV": 6.73, "polarisation_of_plasmon_and_onset": "none, as they are those of the mean ε", "lowest_plasmon_eV": 10.34, "interband_onset_eV": null, "reflectance_percent": {"450 nm": 79, "550 nm": 84, "633 nm": 85, "650 nm": 86}, "permittivity_at_633_nm": {"ε1": -26, "ε2": 13}, "interband_ε2": {"0.5 eV": 92, "0.75 eV": 76, "1 eV": 82, "1.25 eV": 46, "1.5 eV": 25, "2 eV": 12, "3 eV": 5.3, "5 eV": 1.3}, "plasmonic_quality_−ε1/ε2_at_633_nm": 2.0, "colour_CIELAB": {"L*": 93, "a*": 1, "b*": 3, "C*": 3}, "sunlight_absorbed_by_an_opaque_piece_percent": 16, "daylight_through_a_10_nm_film_percent": 26, "width_of_hyperbolic_range_eV": 0.0, "absorption_of_a_small_sphere_in_water_um2_per_um3": {"400 to 700 nm": 11, "700 to 1350 nm": 1.5}, "mean_interband_ε2_from_800_to_2500_nm": 66}, "structure": {"cell": {"a": 6.634, "c": 5.332}, "sites": [["Mg", "8j", 0.1644, 0.6644, 0.25], ["Au", "2a", 0, 0, 0], ["Zn", "2b", 0, 0, 0.5]], "relaxed_in": "r²SCAN", "starting_structure": "a calculated one from the Alexandria database"}, "ground_state": {"method": "r²SCAN", "program": "dft", "energy_above_hull_meV_per_atom": 47, "magnetic_order": "none"}, "notes_on_the_results": {"notes": ["With the transitions between bands, the lowest plasmon lies at 10.34 eV, where the mean ε₁ rises through zero and ε₂, with the free electrons' part, is 0.72.", "Up to 8 eV, the mean ε₂ of the transitions between bands has a local peak of 1.8 at 5.9 eV. It is already over 1 at 0.3 eV, the lowest energy that is looked at, so no onset is given. A clear window, in which it stays under 1 just above the plasmon, is looked for only where the plasmon lies under 5 eV.", "At 633 nm, depending on the polarisation, it reflects 87% across c and 83% along c, a contrast of 4 points.", "The absorption of a small sphere of it in water has no strong, clear peak between 0.5 and 5 eV, but rises to 397 μm² per μm³ by 5 eV. The sphere's plasmon needs ε₁ near −3.5 and a small ε₂."]}, "run_times": {"this_property": ["r²SCAN single point with independent-particle optics (6 atoms, 8×8×8 k-mesh, 73 bands, k·p interpolation between the k-points): 56 s on 4 vCPUs (AMD EPYC)."]}}